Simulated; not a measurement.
{"material": "amorphous SiO₂/largely crystalline HfO₂ with an oxide layer of Ti, at 3.6×10¹⁴ cations/cm²", "family": "thinner and thicker dipole layers between amorphous silica and largely crystalline hafnia", "design": {"dopant": "Ti", "codopant": null, "share": 50, "cations": 4}, "added_cations_1e14_per_cm2": {"Ti": 3.63}, "method": "Learned potentials made this structure. NEP89 quenched the two films, and PET-MAD relaxed them, and then, with every mass set to 25 u, melted the middle of the stack at 5000 K, held it at 3200 K for 4.5 ps, cooled it to 1400 K in 9 ps and then to 100 K, and relaxed it. r²SCAN at 500 eV (PAW, Γ point, dipole correction) then relaxed it for up to 12 steps, towards 0.12 eV/Å. Atoms tagged 0 stayed where the potentials put them, and those tagged 2 moved as one body. The undoped stacks' and crystalline oxides' values were calculated beforehand in the DFT code, with the same PAW files. A threshold shift is the vacuum step of a blank, which is the same stack with a layer of HfO₂, less this stack's. The blank's layer has as many cations as this one. What HSE06 adds to the blank is taken from a blank with eight. No cell was tested for whether bonds still join the silica to the hafnia.", "check_against_measurements": "At this dose the method failed its check. With La, Al and Y, mean shifts from the blank were 0.165 V off, where predicting no shift gives 0.166, though the three came out in the measured order. From the stack with no layer, which wasn't the check's zero, they were 0.05 V off. The measured values were interpolated or scaled from other doses, and the other elements and quantities are unchecked at this one. Measured with Ti alone, in other stacks: about +0.25 V for 1 nm of its oxide (Maeng et al., Applied Physics Letters 96, 082905, 2010).", "limits": "There is no silicon channel, gate metal or fixed charge, and the layer was put at the interface by hand. The potentials have no explicit long-range electrostatics. PET-MAD's energies favour large dipoles more than r²SCAN's do, so it probably exaggerates differences between layers. The slab's free faces can set its gap. The melt's height is fixed by an assumed volume for each oxide, which the added thickness mostly repeats.", "note": "This is one small glass. Its step scatters from glass to glass by 0.6 to 1.2 V, depending on the layer, so only the mean of many is a prediction. A state's shares are as the DFT code divides it among the atoms, and another division would give other shares.", "zero_of_the_shifts": "The blank only adds HfO₂ to HfO₂, which should shift nothing, yet its vacuum step lies 0.21 ± 0.05 V from that of the stack with no layer, for an unknown cause. So the zero of these shifts is unsure by about that much, and those from the blank were mostly more negative than the measured ones. This layer's mean shift is negative from the blank and positive from the stack with no layer, so the calculation doesn't show which way it moves a threshold.", "threshold_shift_of_all_cells_V": {"mean": -0.083, "standard_error": 0.065, "cells": 126, "mean_from_the_stack_with_no_layer": 0.122}, "r2SCAN": {"vacuum_step_hafnia_less_silica_eV": -1.331, "slab_gap_eV": 3.303, "highest_filled_state_shares": {"O": 0.96, "Si": 0.0, "Hf": 0.04, "Ti": 0.0}, "lowest_empty_state_shares": {"O": 0.2, "Si": 0.01, "Hf": 0.02, "Ti": 0.77}, "threshold_shift_V": -0.915, "largest_force_left_eV_per_angstrom": 0.105, "dopants": {"Ti": {"effective_coordination_number": 4.32, "oxygen_bond_angstrom": 1.862, "share_of_its_oxygens_on_Si": 0.41, "share_of_its_oxygens_on_Hf": 0.65}}, "Si_O_Si_bridges": 41, "oxygens_on_one_Si": 14, "O_O_bonds": 0}, "structure_from_the_learned_potentials": {"cell_angstrom": [10.5, 10.5, 28.0], "elements": "O O O O Si Si O Si Si Si Si O O Si O O O O Si O O O Si O O O Si Si O Si Si Si Si O O O O Si O O O Si O Si O O O O Si O O O O O O Si Si O Si O O O O O Si O O O O Si O O Hf O O O O O O O O O O O O O O Hf O Hf O Hf O O Hf O O O O O Hf Hf O Hf O O O O O Hf O Hf Hf Hf O Hf O Hf O Hf O O O O O O Hf Hf Hf O Hf O O O Hf Hf Hf O O O O Hf Hf O O Ti O O O Ti O Ti O O O Ti", "tags": "111001101011111101001001001001000101011101111011100000110100111010100101112111121122211222112212121121212222222112221212121211122212112121121112111111111111", "positions_angstrom": [[1.093, 4.374, 11.104], [10.331, 7.456, 14.235], [10.16, 5.143, 13.234], [1.158, 9.436, 7.366], [10.282, 9.322, 8.173], [6.225, 0.179, 14.386], [2.817, 2.318, 15.3], [3.871, 9.848, 6.681], [1.148, 4.873, 12.635], [7.702, 5.45, 6.632], [3.999, 0.162, 9.55], [1.918, 8.886, 11.874], [1.121, 6.844, 10.231], [1.063, 7.608, 15.266], [5.293, 10.078, 10.359], [8.069, 6.808, 12.902], [6.388, 6.367, 6.433], [2.386, 0.94, 12.979], [8.786, 3.986, 9.025], [4.925, 8.612, 6.511], [10.205, 4.757, 9.039], [4.45, 1.598, 9.002], [5.206, 7.167, 7.194], [0.263, 0.594, 11.527], [5.641, 7.363, 8.759], [8.546, 9.056, 5.593], [2.218, 7.356, 11.34], [4.771, 2.083, 7.489], [7.656, 3.997, 5.898], [1.022, 5.266, 9.762], [1.164, 9.407, 5.755], [3.706, 4.853, 8.089], [9.131, 0.048, 5.996], [4.718, 5.039, 9.375], [3.899, 6.18, 7.153], [8.259, 3.62, 10.468], [9.299, 10.493, 7.625], [6.604, 6.188, 12.582], [6.266, 10.26, 12.807], [3.708, 7.209, 10.681], [9.624, 7.906, 7.712], [1.822, 0.04, 11.745], [6.158, 1.897, 11.325], [9.48, 10.072, 11.06], [1.826, 3.626, 13.384], [0.422, 7.996, 5.347], [2.709, 0.394, 10.467], [6.265, 6.469, 11.034], [5.046, 6.525, 10.005], [3.931, 3.467, 7.257], [6.352, 2.299, 7.357], [4.395, 0.877, 6.446], [0.125, 0.099, 5.289], [2.744, 9.601, 5.496], [8.087, 7.836, 17.064], [1.852, 2.123, 13.996], [9.46, 7.758, 6.076], [0.812, 4.18, 17.042], [7.792, 2.586, 6.703], [8.871, 6.288, 5.856], [6.715, 4.57, 12.779], [5.876, 2.553, 19.033], [9.274, 9.517, 12.562], [8.246, 1.367, 5.714], [6.438, 0.294, 11.276], [8.867, 2.793, 7.914], [2.3, 6.465, 15.237], [2.251, 5.004, 8.788], [7.91, 5.144, 8.238], [9.216, 6.289, 13.948], [3.472, 9.816, 8.269], [10.196, 9.357, 9.791], [1.971, 2.47, 17.401], [4.475, 4.46, 14.443], [1.518, 9.473, 22.708], [5.757, 9.28, 18.318], [2.065, 6.267, 12.576], [8.415, 5.813, 15.253], [5.795, 5.974, 18.521], [6.76, 5.975, 22.711], [3.092, 7.734, 17.31], [3.385, 4.19, 17.029], [1.832, 7.723, 20.891], [9.575, 9.478, 22.658], [9.572, 5.982, 22.666], [1.628, 9.106, 15.347], [0.501, 5.988, 18.86], [5.613, 0.725, 22.28], [4.362, 4.232, 20.698], [8.204, 5.978, 21.189], [5.541, 1.682, 14.54], [4.563, 7.665, 18.622], [4.362, 0.725, 20.693], [7.088, 4.227, 20.895], [7.337, 5.87, 16.953], [7.087, 0.726, 20.895], [3.26, 5.863, 19.053], [4.318, 5.985, 22.656], [8.472, 5.981, 18.884], [8.476, 2.096, 12.895], [5.616, 4.227, 22.283], [4.704, 0.693, 18.624], [7.086, 7.727, 20.898], [4.704, 4.22, 18.595], [1.835, 0.725, 20.891], [9.614, 0.726, 20.705], [9.574, 2.476, 22.66], [6.761, 9.477, 22.711], [1.833, 4.229, 20.885], [2.95, 9.474, 21.175], [4.319, 9.478, 22.648], [9.935, 0.682, 18.607], [2.089, 9.634, 17.275], [0.37, 0.725, 22.286], [9.614, 4.229, 20.706], [5.612, 7.726, 22.284], [3.322, 9.52, 19.09], [0.37, 4.226, 22.287], [8.521, 0.909, 17.217], [0.368, 7.724, 22.289], [0.846, 0.799, 17.08], [1.516, 5.971, 22.709], [8.516, 9.494, 19.008], [1.517, 2.478, 22.702], [8.317, 4.026, 17.231], [6.104, 1.024, 17.17], [9.378, 0.633, 13.75], [2.953, 5.976, 21.178], [8.202, 9.477, 21.187], [4.32, 2.477, 22.647], [9.87, 4.218, 18.585], [6.761, 2.476, 22.707], [7.963, 0.073, 10.652], [7.828, 0.212, 14.91], [8.204, 2.476, 21.186], [9.667, 7.71, 18.51], [2.952, 2.478, 21.173], [3.369, 0.721, 17.169], [8.508, 2.467, 19.138], [9.615, 7.723, 20.705], [0.522, 9.318, 18.557], [1.946, 5.871, 17.428], [7.223, 9.759, 16.953], [4.362, 7.725, 20.695], [0.394, 1.634, 14.464], [7.355, 3.106, 11.934], [0.509, 2.487, 18.884], [5.784, 9.543, 15.439], [5.484, 6.496, 16.07], [4.316, 6.247, 14.796], [3.28, 2.489, 19.015], [7.268, 2.44, 17.715], [5.324, 6.802, 13.396], [5.886, 3.697, 16.77], [0.437, 7.26, 16.761], [4.648, 3.033, 15.454]]}, "structure_after_r2SCAN": {"cell_angstrom": [10.5, 10.5, 28.0], "elements": "O O O O Si Si O Si Si Si Si O O Si O O O O Si O O O Si O O O Si Si O Si Si Si Si O O O O Si O O O Si O Si O O O O Si O O O O O O Si Si O Si O O O O O Si O O O O Si O O Hf O O O O O O O O O O O O O O Hf O Hf O Hf O O Hf O O O O O Hf Hf O Hf O O O O O Hf O Hf Hf Hf O Hf O Hf O Hf O O O O O O Hf Hf Hf O Hf O O O Hf Hf Hf O O O O Hf Hf O O Ti O O O Ti O Ti O O O Ti", "tags": "111001101011111101001001001001000101011101111011100000110100111010100101112111121122211222112212121121212222222112221212121211122212112121121112111111111111", "positions_angstrom": [[1.321, 4.125, 11.101], [10.515, 6.96, 14.427], [10.301, 4.783, 13.17], [1.158, 9.436, 7.366], [10.282, 9.322, 8.173], [6.425, -0.263, 14.415], [2.984, 1.9, 15.403], [3.871, 9.848, 6.681], [1.333, 4.564, 12.658], [7.702, 5.45, 6.632], [4.058, 0.128, 9.554], [2.036, 8.674, 11.982], [1.166, 6.673, 10.417], [1.304, 7.003, 15.414], [5.372, 9.989, 10.304], [8.193, 6.464, 13.05], [6.388, 6.367, 6.433], [2.527, 0.655, 13.084], [8.786, 3.986, 9.025], [4.925, 8.612, 6.511], [10.205, 4.721, 9.183], [4.45, 1.598, 9.002], [5.206, 7.167, 7.194], [0.371, 0.363, 11.664], [5.641, 7.363, 8.759], [8.546, 9.056, 5.593], [2.328, 7.141, 11.47], [4.771, 2.083, 7.489], [7.656, 3.997, 5.898], [1.082, 5.134, 9.854], [1.164, 9.407, 5.755], [3.706, 4.853, 8.089], [9.131, 0.048, 5.996], [4.768, 5.008, 9.34], [3.899, 6.18, 7.153], [8.228, 3.499, 10.423], [9.299, 10.493, 7.625], [6.712, 5.932, 12.616], [6.366, 9.915, 12.806], [3.799, 7.064, 10.767], [9.624, 7.906, 7.712], [1.947, -0.187, 11.827], [6.235, 1.663, 11.446], [9.572, 9.872, 11.115], [1.997, 3.322, 13.451], [0.422, 7.996, 5.347], [2.806, 0.236, 10.549], [6.347, 6.358, 11.088], [5.136, 6.459, 10.023], [3.931, 3.467, 7.257], [6.352, 2.299, 7.357], [4.395, 0.877, 6.446], [0.125, 0.099, 5.289], [2.744, 9.601, 5.496], [8.4, 7.238, 17.183], [2.004, 1.828, 14.105], [9.46, 7.758, 6.076], [1.134, 3.558, 17.187], [7.792, 2.586, 6.703], [8.871, 6.288, 5.856], [6.776, 4.31, 12.73], [6.263, 1.924, 19.157], [9.364, 9.248, 12.585], [8.246, 1.367, 5.714], [6.518, 0.069, 11.316], [8.867, 2.793, 7.914], [2.533, 5.853, 15.361], [2.251, 5.004, 8.788], [7.91, 5.144, 8.238], [9.375, 5.847, 14.018], [3.472, 9.816, 8.269], [10.287, 9.298, 9.787], [2.287, 1.837, 17.542], [4.748, 4.0, 14.581], [1.933, 8.826, 22.841], [6.096, 8.63, 18.339], [2.208, 5.994, 12.667], [8.638, 5.217, 15.299], [6.159, 5.335, 18.634], [7.176, 5.327, 22.844], [3.433, 7.093, 17.428], [3.718, 3.566, 17.171], [2.248, 7.075, 21.024], [9.991, 8.83, 22.791], [9.987, 5.334, 22.799], [1.94, 8.47, 15.512], [0.87, 5.352, 19.014], [6.028, 0.078, 22.412], [4.778, 3.585, 20.831], [8.62, 5.331, 21.322], [5.666, 1.171, 14.686], [4.918, 7.022, 18.736], [4.778, 0.078, 20.826], [7.503, 3.58, 21.028], [7.671, 5.278, 17.068], [7.502, 0.079, 21.028], [3.636, 5.23, 19.176], [4.734, 5.338, 22.789], [8.844, 5.357, 19.002], [8.632, 1.868, 12.898], [6.032, 3.579, 22.416], [5.04, 0.069, 18.733], [7.502, 7.079, 21.03], [5.068, 3.587, 18.723], [2.251, 0.078, 21.024], [10.03, 0.079, 20.838], [9.99, 1.829, 22.793], [7.176, 8.829, 22.844], [2.248, 3.581, 21.018], [3.366, 8.827, 21.308], [4.735, 8.83, 22.781], [10.262, 0.025, 18.719], [2.439, 9.017, 17.397], [0.785, 0.077, 22.419], [10.029, 3.581, 20.839], [6.027, 7.078, 22.416], [3.704, 8.893, 19.2], [0.786, 3.578, 22.42], [8.847, 0.212, 17.305], [0.783, 7.076, 22.422], [1.179, 0.168, 17.205], [1.932, 5.324, 22.842], [8.915, 8.847, 19.187], [1.932, 1.831, 22.835], [8.629, 3.413, 17.37], [6.43, 0.393, 17.288], [9.54, 0.41, 13.756], [3.368, 5.329, 21.311], [8.618, 8.829, 21.32], [4.735, 1.83, 22.78], [10.215, 3.588, 18.712], [7.176, 1.829, 22.84], [8.053, -0.122, 10.709], [8.016, -0.109, 14.902], [8.62, 1.829, 21.318], [10.004, 7.101, 18.651], [3.367, 1.83, 21.306], [3.709, 0.124, 17.258], [8.881, 1.796, 19.236], [10.03, 7.076, 20.838], [0.896, 8.678, 18.678], [2.262, 5.25, 17.57], [7.488, 9.142, 16.928], [4.777, 7.077, 20.828], [0.535, 1.361, 14.581], [7.478, 2.866, 11.932], [0.863, 1.849, 19.016], [6.104, 8.995, 15.403], [5.806, 5.943, 16.208], [4.579, 5.774, 14.963], [3.662, 1.847, 19.137], [7.608, 1.799, 17.826], [5.459, 6.446, 13.532], [6.181, 3.071, 16.887], [0.716, 6.615, 16.91], [4.853, 2.564, 15.601]]}, "run_times": ["melt and quench of 2 cells with the learned potential PET-MAD, 64 runs (156 atoms): 2,020 to 5,730 s each on 4 vCPUs (AMD EPYC, Intel Xeon).", "r²SCAN relaxation, 128 runs (156 atoms): 102 to 724 s each on 16 vCPUs (AMD EPYC, Intel Xeon).", "HSE06 single point, 4 runs (156 atoms): 364 to 575 s each on 16 vCPUs (AMD EPYC)."]}